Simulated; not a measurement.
{"step": "AlCpI* → Al(Cp)* + I*", "abbreviations": {"Cp": "cyclopentadienyl, C5H5"}, "face": "NiAl(110)", "about": "Part of a network of reactions for the thermal atomic layer deposition of NiAl on itself. The slab was cut from the crystal at rev-vdW-DF2's lattice (a = 2.881 Å), and is 6.2 Å thick, with its lowest 50% of atoms held and Al and Ni outermost. In rev-vdW-DF2 it had the lowest surface energy of 8 endings of 5 low-index faces that aren't polar, each in its smallest cell, at chemical potentials midway between those of the film's equilibria with its two neighbouring solids. In rev-vdW-DF2's tests of this slab with Cl, CO and an adatom, a finer k-mesh than the energies' moved an energy of adsorption by up to 0.02 eV (1.2%), a wider cell (where the site was the same) by 0.01 eV (1.1%), and more held layers by 0.04 eV (2.9%), where the percentages are of those energies' mean size.", "method": "Plane-wave PAW DFT in our DFT code. rev-vdW-DF2 made the structures and vibrations, from starts that learned potentials proposed, and r²SCAN+rVV10, optB88-vdW and RPBE are single points on those structures. optB88-vdW is close kin to rev-vdW-DF2, so their agreement shows little, and RPBE has no dispersion, so it binds large fragments too weakly. A star marks what is adsorbed. Each fragment is alone in its cell on a clean face, where a film that grows is crowded and rough. Energies are electronic, with no zero-point energy unless they say so. The slab is Al32Ni32, with its lowest 32 atoms held, in a cell of 0.94 nm² by 25 Å, with a dipole correction. Its k-mesh is 2×2 shifted for structures and 3×3 for energies, which are extrapolated from a Gaussian smearing of 0.2 eV. Each energy had a search for lower electronic states. rev-vdW-DF2's also tested for a magnet, and the other methods have spin only where it found one. Wavenumbers are with the slab held still, so by the reduced mass the stretch of a bond to one of its atoms is too low, by up to about half where that atom is much the lighter. Reactants and products are each at their lowest found, and apart, from runs that aren't among those timed here. Atoms count as bonded within 1.22 times the sum of their covalent radii plus 0.1 Å, and hollows of different stacking aren't told apart.", "search": "The learned potential PET-MAD began 18 scans and 40 guesses with the bonds half made, and refined the lowest, which it also tried at 24 other places. Another learned potential climbed from 32 copies of the lowest tops. DFT tried 2 of the lowest paths, and a lower one may exist. Moves between sites and conformers are taken to be faster than the step. One calculator jumped between all these structures, which is the likely cause of any warning on its trajectory's energy.", "known_errors": ["Against 15 barriers of small molecules on Ru, Rh, Ir and NiAl, derived from measurements (three are those of functionals that match molecular beams, one of them RPBE), the mean absolute error was 0.41 eV (46% of the mean size) in rev-vdW-DF2, 0.50 (55%) in r²SCAN+rVV10, 0.35 (39%) in optB88-vdW and 0.16 (18%) in RPBE. On average rev-vdW-DF2 put the 7 from the gas 0.56 eV (77%) too low, the 5 splittings on the surface 0.29 eV (31%) too low and the 3 recombinations 0.28 eV (22%) too high. In rev-vdW-DF2, 29 differences between them of over 0.2 eV (0.87 on average) were 58% off, and 86% had the right sign. So rev-vdW-DF2 missed our pass mark (0.2 eV and 25%, with differences under 50% off and 85% right in sign). RPBE met it. Trends between faces are barely tested. No measured case had a halogen, a precursor or a large ligand, or was on Mo or a silicide.", "In all 26 whole reactions that were checked against tabulated enthalpies (of metal halides, carbonyls and RuO₄), all four methods put the way from the gaseous precursor to the film too far uphill, by a mean 1.6 to 1.9 eV a molecule (47% to 57% of the mean size). Their spread doesn't show this error, and how it's shared among the steps is unknown.", "A random 162 steps were searched again on PET-MAD alone, about three times as hard and from another seed. In rev-vdW-DF2 its top was over 0.1 eV lower (about 14% of a typical barrier) in 24, and that much higher in 11. Only 10 of the lower ones were converged saddles that lead to the products, and those were at most 0.5 eV lower.", "As a test of the program alone, VASP made r²SCAN+rVV10 single points on the same structures for 1099 steps of smaller fragments without spin. Its barriers differed from our DFT code's by a mean 0.004 eV (0.6% of their mean size), and by at most 0.03."], "outcome": "In DFT a rough band between a minimum of the reactants and one of the products showed no saddle above both, so the top is the highest minimum on it.", "top_above_the_reactants_eV": {"rev-vdW-DF2": 0.0, "r²SCAN+rVV10": 0.0, "optB88-vdW": 0.0, "RPBE": 0.0, "range": "0.00 eV, of values near zero (0.00 eV without RPBE)"}, "reaction_energy_eV": {"rev-vdW-DF2": -0.51, "r²SCAN+rVV10": -0.73, "optB88-vdW": -0.41, "RPBE": -0.61, "range": "0.32 eV, 57% of their mean size (0.32 eV without RPBE)", "signs": "agree"}, "rates": {"about": "By transition-state theory, at kT/h over the highest in free energy of the top and the two sides, with no tunnelling, diffusion or count of equivalent paths. Where two fragments meet, a constant is per site, and is to be multiplied by both coverages. The adsorbate's atoms vibrate harmonically on a rigid slab, with imaginary modes and those under 50 cm⁻¹ raised to that, which understates the entropy of what is loosely bound.", "°C": [200, 300, 400], "forward": {"rev-vdW-DF2_zero_point_change_to_the_top_eV": 0.0, "rev-vdW-DF2_prefactor_over_the_top_at_300_°C_per_s": "1.1e+13", "log10_rate_constant_per_s": {"rev-vdW-DF2": [13.0, 13.0, 13.1], "r²SCAN+rVV10": [13.0, 13.0, 13.1], "optB88-vdW": [13.0, 13.0, 13.1], "RPBE": [13.0, 13.0, 13.1], "range": [0.0, 0.0, 0.0], "range_without_RPBE": [0.0, 0.0, 0.0]}}, "backward": {"rev-vdW-DF2_zero_point_change_to_the_top_eV": -0.03, "rev-vdW-DF2_prefactor_over_the_top_at_300_°C_per_s": "1.2e+13", "log10_rate_constant_per_s": {"rev-vdW-DF2": [7.7, 8.8, 9.5], "r²SCAN+rVV10": [5.5, 6.9, 7.9], "optB88-vdW": [8.9, 9.7, 10.3], "RPBE": [6.8, 7.9, 8.8], "range": [3.4, 2.8, 2.4], "range_without_RPBE": [3.4, 2.8, 2.4]}}}, "in_rev-vdW-DF2": {"apart": {"AlCpI*": "Al to 2 Al and 2 Ni; I to 1 Al", "Al(Cp)*": "Al to 2 Al and 2 Ni", "I*": "I to 2 Al and 2 Ni"}, "along_the_path": {"before": {"eV_against_the_top_on_the_structures_mesh": 0.0, "parting_Al1–I12_Å": 2.82, "bonded": "Al to 2 Al and 2 Ni; I to 1 Al"}, "top": {"eV_against_the_top_on_the_structures_mesh": 0.0, "parting_Al1–I12_Å": 2.82, "bonded": "Al to 2 Al and 2 Ni; I to 1 Al"}, "after": {"eV_against_the_top_on_the_structures_mesh": -0.45, "parting_Al1–I12_Å": 4.33, "bonded": "Al to 2 Al and 2 Ni; I to 2 Al and 2 Ni"}}, "at_the_top": {"bonds_to_the_slab_Å": {"Al1–Ni(s)": [2.42, 2.46], "Al1–Al(s)": [2.83, 2.92], "I12–Al(s)": [2.91]}, "own_bonds_Å": {"C2–C4": 1.41, "Al1–C6": 2.15, "C4–C6": 1.42, "Al1–C8": 2.19, "C6–C8": 1.46, "C2–C10": 1.41, "C8–C10": 1.42, "Al1–I12": 2.82}, "bader_charge_e": 0.27, "bader_charges_e": {"Al1": 1.6, "C2": -0.08, "C4": -0.08, "C6": -0.38, "C8": -0.33, "C10": -0.07, "I12": -0.65}, "work_function_eV": {"clean": 4.89, "with_it": 4.51}, "d_band_centre_of_the_bonded_atoms_when_clean_eV": -1.53, "largest_move_of_a_slab_atom_Å": 0.11, "wavenumbers_cm-1": "20 24 40 72 75 92 109 119 162 174 209 436 570 603 740 762 785 820 826 849 890 976 1003 1051 1054 1109 1239 1324 1344 1420 1428 3110 3115 3124 3129 3138", "structure_Å": "Al1 0.00 0.00 1.91; C2 -2.64 1.12 3.05; H3 -3.58 1.49 2.66; C4 -1.47 1.89 3.26; H5 -1.37 2.95 3.06; C6 -0.44 1.03 3.74; H7 0.51 1.35 4.16; C8 -1.01 -0.31 3.83; H9 -0.53 -1.17 4.30; C10 -2.36 -0.22 3.40; H11 -3.04 -1.06 3.32; I12 2.38 -1.21 2.80; Al(s) -1.78 1.28 -0.01; Al(s) 1.69 -1.18 -0.03; Ni(s) -0.83 -1.05 -0.11; Ni(s) 0.73 1.18 -0.13"}}, "run_times": ["a search for a fragment's poses with the learned potential PET-MAD (76 atoms): 558 s on 16 vCPUs (AMD EPYC).", "a search for a step's saddles with the learned potential PET-MAD (76 atoms): 1,061 s on 16 vCPUs (AMD EPYC).", "rev-vdW-DF2 search for a saddle and its ends in our DFT code, with the learned potential PET-MAD choosing the steps, 2 runs (76 atoms): 562 to 649 s each on 16 vCPUs (AMD EPYC).", "rev-vdW-DF2 relaxation of a slab in our DFT code (64 atoms): 23 s on 16 vCPUs (AMD EPYC).", "rev-vdW-DF2 single point on a slab in our DFT code, with a search for lower electronic states, 3 runs (64 to 76 atoms): 12 to 253 s each on 16 vCPUs (AMD EPYC).", "r²SCAN+rVV10 single point on a slab in our DFT code, with a search for lower electronic states, 2 runs (64 to 76 atoms): 68 to 163 s each on 16 vCPUs (AMD EPYC).", "optB88-vdW single point on a slab in our DFT code, with a search for lower electronic states, 2 runs (64 to 76 atoms): 25 to 62 s each on 16 vCPUs (AMD EPYC).", "RPBE single point on a slab in our DFT code, with a search for lower electronic states, 2 runs (64 to 76 atoms): 17 to 37 s each on 16 vCPUs (AMD EPYC).", "searches for saddles and their ends with a learned potential, and not DFT (76 atoms): 18 s on one shared H100.", "rev-vdW-DF2 force constants of an adsorbate by finite differences in our DFT code, 2 runs (76 atoms): 503 to 554 s each on 16 vCPUs (AMD EPYC)."]}